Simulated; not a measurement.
{"material": "amorphous SiO₂/largely crystalline HfO₂ with an oxide layer of 50% Dy and 50% Sm", "family": "dipole layers between amorphous silica and largely crystalline hafnia", "design": {"dopant": "Dy", "codopant": "Sm", "share": 50}, "added_cations_1e14_per_cm2": {"Dy": 3.63, "Sm": 3.63}, "method": "Learned potentials made this structure. NEP89 quenched the two films, and PET-MAD relaxed them, and then, with every mass set to 25 u, melted the middle of the stack at 5000 K, held it at 3200 K for 4.5 ps, cooled it to 1400 K in 9 ps and then to 100 K, and relaxed it. r²SCAN in our DFT code at 500 eV (PAW, Γ point, dipole correction) then relaxed it for up to 12 steps, towards 0.12 eV/Å. Atoms tagged 0 stayed where the potentials put them, and those tagged 2 moved as one body. The undoped stacks' and crystalline oxides' values were calculated beforehand in our DFT code, with the same PAW files. A threshold shift is the vacuum step of a blank, which is the same stack with a layer of HfO₂, less this stack's. The learned potential is poor for open 4f shells, so it melted Y in place of Dy, and only the DFT relaxation tells the two apart. There Dy is trivalent, with its 4f electrons held in the core, so their levels are left out of the gap. The learned potential is poor for open 4f shells, so it melted Y in place of Sm, and only the DFT relaxation tells the two apart. There Sm is trivalent, with its 4f electrons held in the core, so their levels are left out of the gap.", "check_against_measurements": "This method missed its check: for six elements, differences between mean shifts were 0.32 V off, where 0.25 was allowed and predicting no change gives 0.44. That supports a large change's direction, and not its size. The other quantities are unchecked. Measured with Dy alone, in other stacks: about −0.25 V from a 1 nm cap, of which an unknown share reached the interface (Van Elshocht et al., Journal of Vacuum Science and Technology B 27, 209, 2009). No measured shift was compared for Sm.", "limits": "There is no silicon channel, gate metal or fixed charge, and the layer was put at the interface by hand. The potentials have no explicit long-range electrostatics. PET-MAD's energies favour large dipoles more than r²SCAN's do, so it probably exaggerates differences between layers. The slab's free faces can set its gap. The melt's height is fixed by an assumed volume for each oxide, which the added thickness mostly repeats.", "note": "This is one small glass. Its step scatters from glass to glass by 0.6 to 1.2 V, depending on the layer, so only the mean of many is a prediction. A state's shares are as our DFT code divides it among the atoms, and another division would give other shares.", "caution": "Some of these results are doubtful; see the notes after them.", "zero_of_the_shifts": "The blank only adds HfO₂ to HfO₂, which should shift nothing, yet its vacuum step lies 0.26 ± 0.05 V from that of the stack with no layer, for an unknown cause. So the zero of these shifts is unsure by about that much, and those from the blank were mostly more negative than the measured ones.", "threshold_shift_of_all_cells_V": {"mean": -0.524, "standard_error": 0.077, "cells": 128, "mean_from_the_stack_with_no_layer": -0.259}, "r2SCAN": {"vacuum_step_hafnia_less_silica_eV": -1.453, "slab_gap_eV": 3.852, "highest_filled_state_shares": {"Si": 0.0, "O": 0.95, "Hf": 0.03, "Dy": 0.01, "Sm": 0.01}, "lowest_empty_state_shares": {"Si": 0.0, "O": 0.37, "Hf": 0.62, "Dy": 0.0, "Sm": 0.01}, "threshold_shift_V": -0.522, "largest_force_left_eV_per_angstrom": 0.362, "dopants": {"Dy": {"effective_coordination_number": 5.43, "oxygen_bond_angstrom": 2.29, "share_of_its_oxygens_on_Si": 0.6, "share_of_its_oxygens_on_Hf": 0.5}, "Sm": {"effective_coordination_number": 6.47, "oxygen_bond_angstrom": 2.397, "share_of_its_oxygens_on_Si": 0.64, "share_of_its_oxygens_on_Hf": 0.48}}, "Si_O_Si_bridges": 37, "oxygens_on_one_Si": 22, "O_O_bonds": 0}, "structure_from_the_learned_potentials": {"cell_angstrom": [10.5, 10.5, 29.0], "elements": "Si Si O O O Si O Si Si O O Si O O Si O O O O O O Si O O Si Si Si Si O O O Si O O O O Si O Si O O O O O Si O O O Si O O Si O Si O O Si O O O Si O Si O O O O O Si O Si O O O O Hf O Hf O Hf O O Hf O Hf Hf O O Hf O O O Hf O Hf O Hf O O O Hf O Hf O Hf Hf O Hf O O O O O O O O O O O O Hf O O O O Hf Hf O O Hf O O O Hf Hf Hf O Hf O O Hf O O O Dy O Sm Dy O O O Sm O O O O Dy O Sm Dy O O O Sm", "tags": "01101100010001111011011010111101100111011111110010010011101000001100010021211111222212222112121221111122111221211121212122121212122221222111221111111111111111111111", "positions_angstrom": [[5.265, 9.789, 6.251], [7.462, 5.805, 9.325], [0.236, 0.821, 12.858], [4.364, 3.748, 6.656], [8.533, 5.228, 10.46], [1.844, 6.372, 15.198], [2.082, 4.79, 7.307], [4.171, 7.804, 8.265], [0.012, 1.104, 6.978], [2.71, 9.858, 12.322], [4.382, 6.175, 7.984], [0.307, 8.926, 5.987], [2.952, 1.602, 7.461], [7.476, 2.183, 9.997], [9.362, 9.064, 11.166], [8.078, 4.554, 17.331], [5.097, 8.924, 17.472], [5.263, 8.869, 7.629], [5.536, 3.548, 11.086], [8.636, 0.076, 11.028], [6.665, 4.502, 8.777], [3.455, 0.617, 11.506], [1.777, 2.927, 9.206], [0.81, 10.486, 6.09], [1.563, 1.442, 16.69], [8.231, 9.89, 6.224], [1.086, 9.955, 12.744], [5.054, 7.293, 10.946], [0.23, 5.445, 18.294], [5.86, 1.168, 16.635], [0.596, 0.721, 8.476], [8.246, 2.808, 14.027], [9.803, 2.756, 10.871], [3.448, 6.298, 5.615], [4.139, 8.991, 5.325], [5.322, 8.281, 12.184], [4.4, 1.082, 15.929], [6.785, 3.402, 14.439], [2.056, 1.378, 8.794], [0.424, 9.1, 11.526], [9.269, 8.256, 9.793], [8.543, 8.29, 12.322], [6.424, 6.768, 10.178], [7.943, 1.876, 12.655], [9.957, 4.376, 10.391], [2.869, 1.878, 12.298], [1.498, 8.148, 5.196], [10.365, 4.466, 8.783], [8.54, 1.748, 11.113], [6.758, 9.815, 5.565], [2.825, 8.132, 7.406], [6.201, 3.187, 9.686], [8.307, 6.558, 8.076], [2.994, 7.885, 5.798], [4.166, 8.085, 9.83], [2.879, 0.599, 9.965], [3.574, 5.607, 12.916], [8.932, 0.849, 6.615], [0.293, 5.013, 11.606], [9.318, 9.075, 5.297], [3.603, 5.219, 6.876], [0.397, 2.699, 6.868], [4.455, 2.186, 7.263], [5.073, 0.924, 6.426], [2.888, 4.188, 12.877], [2.561, 6.682, 13.653], [5.297, 2.321, 8.662], [10.45, 8.149, 7.405], [1.056, 3.74, 7.976], [5.042, 0.66, 11.829], [9.045, 8.014, 8.234], [8.076, 9.159, 7.656], [2.165, 5.778, 23.745], [1.145, 1.619, 15.161], [9.16, 5.778, 23.741], [6.161, 5.972, 15.308], [8.587, 2.022, 15.448], [3.881, 5.438, 19.724], [4.032, 6.143, 11.468], [7.607, 0.71, 19.57], [9.154, 2.969, 23.801], [2.159, 0.528, 23.751], [0.411, 1.82, 23.379], [0.415, 0.566, 21.795], [0.539, 3.31, 19.259], [9.167, 9.657, 22.281], [9.165, 0.529, 23.752], [0.411, 3.292, 21.992], [3.912, 7.068, 23.377], [3.992, 2.534, 15.315], [5.719, 4.59, 20.128], [5.662, 8.218, 23.804], [7.6, 4.692, 19.309], [5.658, 0.527, 23.737], [6.524, 8.03, 18.764], [7.42, 0.561, 21.795], [2.163, 4.405, 22.274], [9.711, 1.696, 19.233], [2.386, 6.956, 19.862], [2.064, 4.402, 20.18], [3.518, 3.917, 16.915], [3.556, 5.688, 17.802], [9.158, 4.403, 22.275], [7.398, 5.814, 21.795], [0.482, 6.701, 19.76], [6.727, 9.209, 16.079], [0.56, 0.312, 17.313], [5.655, 4.408, 22.278], [2.165, 2.97, 23.802], [0.394, 8.42, 18.821], [2.162, 8.22, 23.803], [9.121, 9.902, 20.225], [6.849, 7.142, 16.957], [5.542, 4.357, 16.556], [7.417, 8.538, 21.992], [8.073, 6.672, 19.125], [5.658, 5.776, 23.756], [9.316, 4.254, 20.182], [3.9, 0.559, 21.79], [2.322, 4.891, 15.567], [5.663, 9.649, 22.274], [5.655, 2.968, 23.802], [4.008, 2.843, 18.629], [3.913, 8.534, 21.984], [8.006, 6.053, 14.742], [3.907, 1.818, 23.371], [3.72, 1.108, 19.68], [3.909, 3.282, 21.976], [8.786, 8.695, 16.138], [7.412, 7.067, 23.379], [0.415, 8.538, 21.982], [0.417, 5.815, 21.79], [7.405, 3.288, 21.982], [0.42, 0.003, 19.407], [0.415, 7.072, 23.373], [2.164, 9.656, 22.276], [3.917, 5.811, 21.793], [7.025, 2.903, 16.656], [5.627, 0.1, 20.003], [9.457, 3.806, 13.642], [7.408, 1.822, 23.373], [9.167, 8.218, 23.804], [7.196, 2.53, 18.684], [7.449, 9.82, 18.146], [6.753, 9.863, 12.586], [1.519, 2.916, 17.422], [3.158, 8.172, 18.174], [4.794, 2.939, 12.994], [3.11, 0.772, 16.978], [2.54, 9.892, 19.701], [2.511, 7.618, 16.016], [3.556, 8.672, 14.21], [4.544, 10.451, 14.808], [4.938, 7.235, 19.549], [5.595, 7.893, 14.886], [1.069, 9.255, 14.193], [9.486, 6.102, 13.16], [7.505, 10.201, 14.512], [9.815, 10.394, 15.238], [9.142, 6.585, 16.796], [1.749, 1.717, 19.782], [4.928, 5.359, 13.796], [0.232, 6.422, 14.984], [1.095, 2.872, 13.201]]}, "structure_after_r2SCAN": {"cell_angstrom": [10.5, 10.5, 29.0], "elements": "Si Si O O O Si O Si Si O O Si O O Si O O O O O O Si O O Si Si Si Si O O O Si O O O O Si O Si O O O O O Si O O O Si O O Si O Si O O Si O O O Si O Si O O O O O Si O Si O O O O Hf O Hf O Hf O O Hf O Hf Hf O O Hf O O O Hf O Hf O Hf O O O Hf O Hf O Hf Hf O Hf O O O O O O O O O O O O Hf O O O O Hf Hf O O Hf O O O Hf Hf Hf O Hf O O Hf O O O Dy O Sm Dy O O O Sm O O O O Dy O Sm Dy O O O Sm", "tags": "01101100010001111011011010111101100111011111110010010011101000001100010021211111222212222112121221111122111221211121212122121212122221222111221111111111111111111111", "positions_angstrom": [[5.265, 9.789, 6.251], [7.474, 5.802, 9.309], [0.386, 0.957, 12.677], [4.364, 3.748, 6.656], [8.562, 5.274, 10.456], [1.86, 6.623, 14.978], [2.082, 4.79, 7.307], [4.171, 7.804, 8.265], [0.012, 1.104, 6.978], [2.787, 9.948, 12.149], [4.382, 6.175, 7.984], [0.307, 8.926, 5.987], [2.952, 1.602, 7.461], [7.573, 2.207, 9.871], [9.403, 9.148, 11.114], [8.198, 4.99, 17.191], [5.284, 9.443, 17.319], [5.263, 8.869, 7.629], [5.662, 3.538, 11.07], [8.722, 0.155, 10.975], [6.665, 4.502, 8.777], [3.57, 0.662, 11.337], [1.781, 2.924, 9.211], [0.81, 10.486, 6.09], [1.777, 1.796, 16.488], [8.231, 9.89, 6.224], [1.19, 10.06, 12.605], [5.104, 7.31, 10.89], [0.455, 5.838, 18.075], [6.053, 1.459, 16.381], [0.596, 0.721, 8.476], [8.25, 3.072, 13.846], [9.873, 2.822, 10.828], [3.448, 6.298, 5.615], [4.139, 8.991, 5.325], [5.348, 8.333, 12.089], [4.558, 1.368, 15.759], [6.759, 3.576, 14.214], [2.056, 1.378, 8.794], [0.468, 9.147, 11.468], [9.284, 8.273, 9.786], [8.581, 8.392, 12.284], [6.464, 6.815, 10.112], [8.011, 2.046, 12.541], [9.986, 4.436, 10.371], [2.999, 1.994, 12.017], [1.498, 8.148, 5.196], [10.365, 4.466, 8.783], [8.6, 1.812, 11.035], [6.758, 9.815, 5.565], [2.825, 8.132, 7.406], [6.255, 3.168, 9.652], [8.307, 6.558, 8.076], [2.994, 7.885, 5.798], [4.143, 8.076, 9.822], [2.953, 0.542, 9.834], [3.646, 5.787, 12.928], [8.932, 0.849, 6.615], [0.422, 5.085, 11.5], [9.318, 9.075, 5.297], [3.603, 5.219, 6.876], [0.397, 2.699, 6.868], [4.455, 2.186, 7.263], [5.073, 0.924, 6.426], [3.252, 4.254, 12.968], [2.382, 6.792, 13.358], [5.297, 2.321, 8.662], [10.45, 8.149, 7.405], [1.056, 3.74, 7.976], [5.146, 0.648, 11.693], [9.045, 8.014, 8.234], [8.076, 9.159, 7.656], [2.461, 6.139, 23.472], [1.371, 1.946, 14.958], [9.456, 6.139, 23.469], [6.296, 6.537, 15.313], [8.7, 2.468, 15.326], [4.128, 5.846, 19.461], [4.19, 6.106, 11.447], [7.984, 1.145, 19.356], [9.45, 3.329, 23.528], [2.455, 0.888, 23.478], [0.708, 2.18, 23.106], [0.712, 0.927, 21.522], [0.776, 3.734, 19.025], [9.463, 10.018, 22.009], [9.461, 0.89, 23.48], [0.707, 3.653, 21.72], [4.209, 7.428, 23.104], [4.14, 2.846, 15.231], [5.954, 4.975, 19.868], [5.958, 8.578, 23.531], [7.831, 5.25, 19.14], [5.954, 0.888, 23.465], [6.633, 8.68, 18.718], [7.716, 0.921, 21.522], [2.459, 4.766, 22.001], [9.961, 2.087, 19.075], [2.572, 7.286, 19.656], [2.353, 4.728, 19.904], [3.69, 4.305, 16.653], [3.794, 6.092, 17.54], [9.454, 4.764, 22.002], [7.694, 6.175, 21.522], [0.661, 7.11, 19.526], [7.029, 9.736, 15.982], [0.759, 0.708, 17.14], [5.952, 4.768, 22.005], [2.461, 3.331, 23.529], [0.704, 8.799, 18.52], [2.459, 8.581, 23.53], [9.421, 10.213, 19.964], [6.976, 7.651, 16.859], [5.716, 4.764, 16.328], [7.713, 8.899, 21.719], [8.295, 7.197, 18.945], [5.954, 6.136, 23.483], [9.576, 4.688, 19.925], [4.196, 0.919, 21.517], [2.345, 5.163, 15.409], [5.959, 10.01, 22.001], [5.951, 3.329, 23.529], [4.247, 3.135, 18.33], [4.21, 8.895, 21.712], [8.064, 6.338, 14.629], [4.204, 2.179, 23.098], [3.876, 1.473, 19.396], [4.206, 3.643, 21.704], [8.992, 9.043, 15.967], [7.708, 7.428, 23.106], [0.712, 8.899, 21.709], [0.713, 6.176, 21.517], [7.701, 3.649, 21.71], [0.686, 0.351, 19.194], [0.711, 7.432, 23.1], [2.46, 10.017, 22.003], [4.213, 6.172, 21.52], [7.153, 3.307, 16.498], [6.058, -0.015, 19.832], [9.418, 4.091, 13.41], [7.704, 2.182, 23.1], [9.464, 8.578, 23.532], [7.38, 2.868, 18.492], [7.771, 10.375, 17.876], [6.826, 9.839, 12.669], [1.734, 3.263, 17.219], [3.263, 8.535, 17.896], [4.941, 2.78, 12.909], [3.285, 1.036, 16.834], [2.728, 10.234, 19.598], [2.645, 7.836, 15.74], [3.786, 8.802, 13.96], [4.567, 10.882, 14.5], [5.128, 7.621, 19.299], [6.03, 8.533, 14.61], [1.212, 9.445, 14.077], [9.551, 6.303, 13.05], [7.748, 10.665, 14.381], [10.027, 10.781, 15.034], [9.27, 6.986, 16.633], [2.03, 2.086, 19.52], [4.772, 6.241, 14.009], [0.245, 6.694, 14.874], [1.221, 3.12, 12.898]]}, "notes_on_the_results": {"known_limit": "Where our DFT code holds a lanthanide's 4f shell in the core, it uses pslibrary's PAW files with an added f projector. That projector was set by agreement with VASP, so a repeat in VASP isn't wholly independent. "}, "run_times": ["melt and quench of 2 cells with the learned potential PET-MAD, 64 runs (164 atoms): 3,714 to 6,602 s each on 4 vCPUs (AMD EPYC).", "r²SCAN relaxation in our DFT code, 128 runs (164 atoms): 125 to 1,239 s each on 16 vCPUs (AMD EPYC, Intel Xeon).", "HSE06 single point in our DFT code, 4 runs (164 atoms): 522 to 854 s each on 16 vCPUs (AMD EPYC, Intel Xeon)."]}